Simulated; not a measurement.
{"formula": "TlUO3", "space_group": "Pm-3m", "property": "altermagnetism and spin splitting", "method": {"name": "r²SCAN+U (U = 1 eV on uranium)", "program": "dft", "known_error": "Its classing of a given order agreed with a second analysis for all 137 antiferromagnets in our tests, so it is as sure as the calculated order and structure."}, "notes": ["In the calculated order, spins are opposed in all of the U–U pairs at 4.33 Å and in none at 6.13 Å. The real crystal's pattern can be another.", "The values leave out spin–orbit coupling.", "The remaining notes are on the crystal's structure and ground state.", "The moments on uranium are the spins alone, without the orbital moment, which opposes the spin and is usually as large or larger. The real moments on uranium, and their order, may be quite different, or they may vanish.", "In our tests on UO₂, CeO₂ and CeF₃, the gap in r²SCAN+U was about 1 to 3 eV too narrow (against the measured gaps in Chen and Kaltsoyannis, J. Phys. Chem. C 126, 11426, 2022; Lukens et al., Chemical Science, 2023; and Itoh et al., Journal of Luminescence, 2009).", "With spin–orbit coupling a gap in r²SCAN+U is usually too narrow, so it needn't be nearer the real one than the gap without.", "r²SCAN+U can choose the wrong magnetic order, or give one to a crystal that really has none."], "structure": {"cell": {"a": 4.334}, "sites": [["Tl", "1a", 0, 0, 0], ["U", "1b", 0.5, 0.5, 0.5], ["O", "3c", 0, 0.5, 0.5]], "relaxed_in": "r²SCAN+U (U = 1 eV on uranium)", "starting_structure": "a calculated one from the Materials Project"}, "values": {"is_altermagnet": false, "largest_spin_moment_within_a_sphere_μB": 0.94}, "ground_state": {"method": "r²SCAN+U", "program": "dft", "energy_above_hull_meV_per_atom": 0, "magnetic_order": "antiferromagnetic"}, "notes_on_the_results": {"notes": ["It isn't an altermagnet, since a translation takes one spin's atoms to the other's, which makes the two spins' bands the same at every k-point. None of the orders that were searched is one."]}}